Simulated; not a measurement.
{"formula": "CdTeO3", "space_group": "Pnma", "property": "a calculation that gave no result", "of": "relaxed structure and ground state", "method": {"name": "HSE06", "program": "VASP 6.6.1", "in_general": "The crystal is relaxed with density functional theory in VASP, a plane-wave PAW code, using HSE06, a hybrid functional with a quarter of exact exchange at short range, with spin. DFT starts from a learned potential's guess (PET-MAD or PET-OMat) where that lies near the starting structure, and from the starting structure too where the guess goes far. A few collinear magnetic orders are tried wherever a moment survives, and the relaxation keeps the starting symmetry unless such an order lowers it. All this is at 0 K, for perfectly ordered crystals, without zero-point energy, spin–orbit coupling, a Hubbard U or long-range dispersion forces. VASP gives the energies, forces and stresses, and our own optimiser moves the atoms and the cell, with the stress corrected for the finite cutoff."}, "notes": ["Its times may leave out other runs that it had begun."], "structure": {"relaxed_in": null, "starting_structure": "a measured one from the Crystallography Open Database", "before_relaxation": {"space_group": "Pnma", "cell": {"a": 7.458, "b": 14.522, "c": 11.046}, "sites": [["Cd", "8d", 0.0352, 0.0007, 0.2329], ["Cd", "8d", 0.2169, 0.133, 0.98], ["Te", "4c", 0.1909, 0.25, 0.2336], ["Te", "4c", 0.4254, 0.25, 0.7301], ["Te", "8d", 0.194, 0.085, 0.5002], ["O", "4c", 0.16, 0.25, 0.8448], ["O", "4c", 0.3478, 0.25, 0.0982], ["O", "8d", 0.0145, 0.6492, 0.3335], ["O", "8d", 0.0596, 0.1525, 0.1743], ["O", "8d", 0.0875, 0.5951, 0.074], ["O", "8d", 0.1376, 0.5192, 0.5932], ["O", "8d", 0.2314, 0.508, 0.8686]]}}, "notes_on_the_results": {"notes": ["The cell is over our size limit for HSE06 in VASP, which counts its volume, electrons and k-points."]}, "run_times": {"this_calculation": ["The learned potential PET-MAD, first guess at the structure, which DFT may not use (80 atoms): 26 s on 4 vCPUs (AMD EPYC).", "VASP, r²SCAN single point, 2 runs (80 atoms): 28 min (4 k-points, spin-polarised, light settings) and 34 min (16 k-points) on 16 vCPUs (AMD EPYC).", "The learned potential PET-OMat, finite-difference Hessian to precondition DFT's relaxation (80 atoms): 24 s on 4 vCPUs (AMD EPYC).", "VASP, r²SCAN relaxation (80 atoms, 4 k-points, 5 steps): 64 min on 16 vCPUs (Intel Xeon).", "Together these used 34 vCPU-hours."]}}